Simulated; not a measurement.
{"formula": "Sr2Rh3PtSn4", "space_group": "P-4m2", "property": "Bader charges", "method": {"name": "r²SCAN, with Bader's analysis of the density", "program": "our DFT code", "known_error": "In our tests on over 100 crystals, our DFT code's and VASP's mean charges of an element differed by 0.01 e in the median, and by about 0.3 e at most, in perchlorates, where our DFT code's match a calculation with all the electrons."}, "notes": ["Sites are numbered by element in the order of the structure's list, and are given only where an element's atoms differ by 0.05 e or more.", "A Bader charge is not an oxidation state: in a salt it's usually smaller, and in an alloy it also counts how the atoms share the space.", "Our own script averages the atoms' charges, and gives any maximum of the density on a bond between two like atoms of a non-metal or metalloid to those atoms.", "Electrons between the atoms, as in an electride, count as an atom's unless the density has a maximum there.", "The values leave out spin–orbit coupling."], "values": {"mean_charges_e": {"Sr": 1.43, "Rh": -0.98, "Pt": -1.13, "Sn": 0.31}, "charges_of_unlike_sites_e": {"Rh1": -0.74, "Rh2": -1.11, "Sn1": 0.25, "Sn2": 0.26, "Sn3": 0.36}, "mean_basin_volumes_Å3": {"Sr": 18.9, "Rh": 24.1, "Pt": 25.7, "Sn": 22.3}}, "structure": {"cell": {"a": 4.616, "c": 10.552}, "sites": [["Sr", "2g", 0, 0.5, 0.2439], ["Rh", "1a", 0, 0, 0], ["Rh", "2g", 0, 0.5, 0.6266], ["Pt", "1b", 0.5, 0.5, 0], ["Sn", "1c", 0.5, 0.5, 0.5], ["Sn", "1d", 0, 0, 0.5], ["Sn", "2g", 0, 0.5, 0.8744]], "relaxed_in": "r²SCAN", "starting_structure": "a calculated one from the Alexandria database"}, "ground_state": {"method": "r²SCAN", "program": "our DFT code", "energy_above_hull_meV_per_atom": 39, "magnetic_order": "none"}, "run_times": {"this_property": ["Our DFT code, r²SCAN single point with Bader charges (10 atoms, 384 k-points): 32 s on 4 vCPUs (AMD EPYC)."]}}